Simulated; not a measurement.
{"formula": "Sc6Co5Rh", "space_group": "Cmmm", "property": "orbital make-up of the electronic states", "method": {"name": "r²SCAN, with Löwdin's projections of the states", "program": "our DFT code", "known_error": "In our tests on 61 crystals, our DFT code and VASP agreed within 0.05 eV on a centre and 1 point on a share nine times in ten, but another choice of orbitals often changes a share by 10 to 60% of itself, and typically moves a centre by 0.1 eV, or by 0.3 for an early metal's d and 0.7 for a metal's p."}, "notes": ["Our DFT code projects the states on free atoms' orbitals, made orthogonal by Löwdin's method, and our own script averages over energy, so counts and shares are approximate.", "A shell's centre is the mean energy of the middle 80% of its filled states, over all its element's atoms, and its marks are the means around their 10% and 90% points. Its count includes its share of the bonds, so a formally empty shell has one too.", "Energies are from the Fermi level, and states are counted down to −12 eV, or −17 for Sc 3d. A shell may have gaps between its marks, so its centre is a mean and needn't be a level. Weight in a distant band can pull a mark far out, and the centre too.", "Densities of states are of both spins, and are converged to about 5%, except beside narrow peaks and in dips. Those at the Fermi level are averaged over about 0.1 eV, so beside a steep edge they take in its tail.", "The rest of the states lies in shells that aren't named, such as most elements' outer s, or in no orbital, as between the atoms. Most metals' empty p shells aren't projected on, so their neighbours' counts and shares take in part of that weight.", "The d shell of Sc is wide enough to take in part of the neighbours' states, so its weight in the filled states and at the Fermi level can be too high.", "The remaining notes are on the crystal's structure and ground state.", "r²SCAN puts the magnetic metals Cr, Fe and Co too low in energy beside many of their compounds, so one that has been made can seem unstable, most of all where that element is among its competing phases.", "r²SCAN can give a metal moments that are too large, or that the real one lacks, and can choose the wrong order."], "caution": "The crystal's structure or ground state is in some doubt; see the notes after the results.", "structure": {"cell": {"a": 4.483, "b": 13.445, "c": 6.249}, "sites": [["Sc", "4k", 0, 0, 0.2466], ["Sc", "8n", 0, 0.3322, 0.2485], ["Co", "2b", 0.5, 0, 0], ["Co", "4i", 0, 0.1661, 0], ["Co", "4j", 0, 0.1666, 0.5], ["Rh", "2c", 0.5, 0, 0.5]], "relaxed_in": "r²SCAN", "starting_structure": "a calculated one from the Alexandria database"}, "values": {"filled_shells": {"Sc 3d": {"electrons_per_atom": 2.0, "centre_eV": -1.87, "lower_mark_eV": -3.5, "upper_mark_eV": -0.6}, "Co 3d": {"electrons_per_atom": 7.9, "centre_eV": -1.77, "lower_mark_eV": -3.0, "upper_mark_eV": -0.9}, "Rh 4d": {"electrons_per_atom": 8.4, "centre_eV": -2.77, "lower_mark_eV": -3.6, "upper_mark_eV": -1.5}}, "states_at_the_fermi_level_per_eV_per_atom": 0.27, "mean_states_per_eV_per_atom_in_ranges_from_the_fermi_level": {"−1.5 to 0 eV": 1.36, "−0.3 to 0 eV": 0.23, "0 to 0.3 eV": 0.3, "0 to 1.5 eV": 0.58}, "shares_at_the_fermi_level_percent": {"Sc 3d": 40, "Co 3d": 19, "Rh 4d": 4, "the rest": 37}, "states_at_the_fermi_level_per_eV_per_atom_of_its_element": {"Sc 3d": 0.21, "Co 3d": 0.12, "Rh 4d": 0.12}}, "ground_state": {"method": "r²SCAN", "program": "our DFT code", "energy_above_hull_meV_per_atom": 4, "magnetic_order": "ferrimagnetic", "kind_of_order_is_decided_in_this_method": false}, "notes_on_the_results": {"notes": ["Within 1.5 eV of the Fermi level the density of states, per eV and atom and averaged over about 0.1 eV, is highest (2.42) at −1.00 eV. Within 1.5 eV of the Fermi level it is lowest (0.22) at −0.25 eV.", "The remaining notes are on the crystal's structure and ground state.", "The magnetic order is undecided, since the lowest states are too close to rank with confidence."]}, "run_times": {"this_property": ["Our DFT code, r²SCAN single point with density of states (12 atoms, 384 k-points, 2,816-point k-mesh for the density of states, spin-polarised): 2.1 min on 16 vCPUs (AMD EPYC)."]}}